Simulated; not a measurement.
{"formula": "LaPd2Cu3", "space_group": "P6/mmm", "property": "relaxed structure and formation energy", "method": {"name": "r²SCAN", "program": "dft", "known_error": "On alloys and other crystals with few anions or none in our tests, it missed measured formation enthalpies by 0.05 eV per atom and volumes by 1.5% on average. Its competing phases and elements may have used any of our builds. Put on one zero, their energies agreed within 0.13 meV per atom in nine of ten, but about one magnetic run in fifty ended in another state."}, "notes": ["A learned potential took the relaxation's first steps, and DFT finished it. No distortion of lower symmetry was looked for, except any that an order of spins or orbitals brings, so the crystal may be unstable against one.", "The hull is built from a list of measured and predicted phases of these elements, in the same method. Most of those were relaxed by a learned potential and then loosely by DFT, which in a few left the potential's cell as it was.", "In our tests the cohesive energies of 22 transition metals missed by 0.4 eV per atom on average, and a compound carries its elements' errors in proportion.", "The states at the Fermi level are averaged over about 0.1 eV.", "The formation energy is relative to double hcp La, fcc Pd (ferromagnetic in r²SCAN, unlike the real metal; the moments lower that metal by about 10 meV per Pd atom) and fcc Cu."], "structure": {"cell": {"a": 5.187, "c": 4.282}, "sites": [["La", "1a", 0, 0, 0], ["Pd", "2c", "1/3", "2/3", 0], ["Cu", "3g", 0.5, 0, 0.5]], "relaxed_in": "r²SCAN", "before_relaxation": {"source": "a calculated one from the Open Quantum Materials Database", "space_group": "P6/mmm", "cell": {"a": 5.211, "c": 4.328}, "sites": [["La", "1a", 0, 0, 0], ["Pd", "2c", "1/3", "2/3", 0], ["Cu", "3g", 0.5, 0, 0.5]]}}, "values": {"formation_energy_eV_per_atom": -0.444, "energy_above_hull_meV_per_atom": 21, "cohesive_energy_eV_per_atom": 4.41, "band_gap_eV": 0.0, "states_at_fermi_level_per_eV_per_atom": 0.23, "unenhanced_sommerfeld_coefficient_mJ_per_K2_per_mol_of_atoms": 0.55, "density_g_per_cm3": 9.03, "volume_Å3_per_atom": 16.63, "magnetic_order": "none", "dimensions_of_bonding": 3, "is_polar": false, "nearest_neighbours_Å": {"Cu–Cu": 2.59, "Pd–Cu": 2.61, "La–Pd": 2.99}, "neighbours": {"La": "6 Pd at 2.99 Å and 12 Cu at 3.36 Å", "Pd": "6 Cu at 2.61 Å, 3 La at 2.99 Å and 3 Pd at 2.99 Å", "Cu": "4 Cu at 2.59 Å, 4 Pd at 2.61 Å and 4 La at 3.36 Å [icosahedron]"}, "lowest_mixture_of_other_formulas": [{"formula": "La2Pd3Cu7", "space_group": "P2/m", "share_of_atoms": 0.667, "formation_energy_eV_per_atom": -0.393, "structure_is_from": "our own calculations"}, {"formula": "La4Pd12Cu", "space_group": "Im-3m", "share_of_atoms": 0.236, "formation_energy_eV_per_atom": -0.788, "structure_is_by_analogy": true}, {"formula": "Cu", "share_of_atoms": 0.097}], "energy_above_that_mixture_meV_per_atom": 5}, "notes_on_the_results": {"notes": ["The crystal lies 21 meV per atom above another structure of this formula, one built by analogy with a form of LaCu₃Al₂, in space group Cmmm. That structure has a formation energy of −0.465 eV per atom and 16.5 Å³ per atom, and is listed with 6 atoms in its primitive cell. On its own mesh of k-points, that structure's gap is zero in r²SCAN.", "The relaxed crystal is itself among the listed phases, one built by analogy with a form of LaNi₂Cu₃.", "No lower state came from starting with parallel spins.", "Its electrons could fill whole bands, but these overlap the next by at least 0.83 eV."]}, "run_times": {"relaxation_and_ground_state": ["The learned potential PET-MAD, first guess at the structure, which DFT may not use (6 atoms): 11 s on 4 vCPUs (AMD EPYC).", "r²SCAN single point, 5 runs (6 atoms): from 8 s (150 k-points, spin-polarised) to 24 s (1,200 k-points) on 4 vCPUs (Intel Xeon), summing to 74 s.", "r²SCAN relaxation (6 atoms, 441 k-points, 6 steps): 14 s on 4 vCPUs (Intel Xeon).", "r²SCAN single point with band energies (6 atoms, 576 k-points, bands at 192 k-points): 19 s on 4 vCPUs (Intel Xeon).", "Together these used 7.9 vCPU-minutes."]}}